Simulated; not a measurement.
{"formula": "PbMgMnCl6", "space_group": "P-31c", "property": "magnetic ground state among collinear orders", "method": {"name": "r²SCAN+U+rVV10 (U = 1.7 eV on Mn)", "program": "dft", "known_error": "On oxides and halides with a U in our tests, it told rightly whether a magnet has a net moment or is an antiferromagnet in 158 of 184, missed measured ordered moments by 0.3 μB on average, and gave an order to 10 of 11 that really have none. Its competing phases and elements may have used any of our builds. Put on one zero, their energies agreed within 0.13 meV per atom in nine of ten, but about one magnetic run in fifty ended in another state."}, "notes": ["The moments are spins alone, and a site's is that within a sphere whose radius is about 0.4 of its atom's shortest bond.", "The values with spin–orbit coupling rest on a further run, with no atom moved and the spins started along c. All the others leave it out.", "In our tests on five chlorides and bromides, the gap in r²SCAN with a U was up to 1.5 eV too narrow.", "With spin–orbit coupling a gap in r²SCAN+U+rVV10 is usually too narrow, so it needn't be nearer the real one than the gap without."], "caution": "Some of these results are doubtful; see the notes after them.", "values": {"magnetic_order": "antiferromagnetic", "kind_of_order_is_decided_in_this_method": true, "net_moment_μB_per_formula_unit": 0.0, "site_moments_μB": {"Mn": [4.49, -4.49]}, "with_spin_orbit": {"sizes_of_spin_moments_μB": {"Mn": 4.49}}, "without_it_on_the_same_k_points": {"sizes_of_spin_moments_μB": {"Mn": 4.49}}, "list_of_orders": [{"order": "spins opposed in 2/3 of the Mn–Mn pairs at 6.50 Å and 1/3 at 7.21 Å", "energy_meV_per_magnetic_atom": -0.5}, {"order": "the ground state's order (spins opposed in none of the Mn–Mn pairs at 6.50 Å and all at 7.21 Å)", "energy_meV_per_magnetic_atom": -0.5}, {"order": "spins opposed in 2/3 of the Mn–Mn pairs at 6.50 Å and half at 7.21 Å", "energy_meV_per_magnetic_atom": -0.3}, {"order": "spins opposed in none of the Mn–Mn pairs at 6.50 Å and half at 7.21 Å", "energy_meV_per_magnetic_atom": -0.3}, {"order": "parallel spins", "energy_meV_per_magnetic_atom": 0}]}, "structure": {"cell": {"a": 6.505, "c": 12.313}, "sites": [["Pb", "2b", 0, 0, 0], ["Mg", "2c", "1/3", "2/3", 0.25], ["Mn", "2d", "2/3", "1/3", 0.25], ["Cl", "12i", 0.0039, 0.3666, 0.1345]], "relaxed_in": "r²SCAN+U+rVV10 (U = 1.7 eV on Mn)", "starting_structure": "a calculated one from the Alexandria database"}, "ground_state": {"method": "r²SCAN+U+rVV10", "program": "dft", "energy_above_hull_meV_per_atom": 21}, "notes_on_the_results": {"notes": ["By their coarse meshes of k-points, the list's energies can be several meV off.", "The lowest orders that were compared lie within 1 meV per magnetic atom of each other, so in this method the crystal would order only below about 10 K, if at all, unless other pairs of spins couple more strongly.", "Spins are parallel out to 6.50 Å, and opposed in all of the Mn–Mn pairs at 7.21 Å and in all at 9.71 Å. The spins form alternating (001) layers, 6.2 Å apart. With its spins parallel, the net moment is 5.00 μB per formula unit, which counts the spin outside the spheres too.", "This is the lowest state found from six collinear starts. The list's distances and energies, per Mn, are from rougher runs with fewer k-points, on the structure relaxed from parallel spins. With the full k-points, and relaxed only where that promised a gain, this state lies 0.5 meV per Mn below parallel spins. Relaxing this order promised next to no gain, so its structure is the one to which the parallel start relaxed. The list leaves out further states, from −0.1 up."]}}